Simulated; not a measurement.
{"formula": "Na2Si3O7", "space_group": "P2_1/c", "property": "relaxed structure and formation energy", "method": {"name": "r²SCAN", "program": "dft", "known_error": "On oxides and halides in our tests, it missed measured formation enthalpies by 0.07 eV per atom and volumes by 1% on average. Its competing phases and elements may have used any of our builds. Put on one zero, their energies agreed within 0.13 meV per atom in nine of ten, but about one magnetic run in fifty ended in another state."}, "notes": ["A learned potential took the relaxation's first steps, and DFT finished it. No distortion of lower symmetry was looked for, except any that an order of spins or orbitals brings, so the crystal may be unstable against one.", "The hull is built from a list of measured and predicted phases of these elements, in the same method. Most of those were relaxed by a learned potential and then loosely by DFT, which in a few left the potential's cell as it was.", "A label such as Na1 counts that element's sites, in the structure's order.", "The formation energy is relative to bcc Na, diamond Si and O₂ molecules.", "The gap in r²SCAN is typically 20 to 30% too narrow, by our tests."], "caution": "Some of these results are doubtful; see the notes after them.", "structure": {"cell": {"a": 7.212, "b": 10.582, "c": 9.805, "beta": 120.39}, "sites": [["Na", "4e", 0.2141, 0.198, 0.1194], ["Na", "4e", 0.2497, 0.5632, 0.0726], ["Si", "4e", 0.1638, 0.0675, 0.8145], ["Si", "4e", 0.2793, 0.6047, 0.727], ["Si", "4e", 0.3797, 0.6847, 0.476], ["O", "4e", 0.015, 0.5995, 0.6341], ["O", "4e", 0.1, 0.1057, 0.6415], ["O", "4e", 0.2163, 0.585, 0.3454], ["O", "4e", 0.3274, 0.7053, 0.6177], ["O", "4e", 0.3526, 0.6795, 0.8938], ["O", "4e", 0.3729, 0.1437, 0.953], ["O", "4e", 0.3926, 0.026, 0.2535]], "relaxed_in": "r²SCAN", "before_relaxation": {"source": "a calculated one from the Materials Project", "space_group": "P2_1/c", "cell": {"a": 7.295, "b": 10.734, "c": 9.939, "beta": 120.28}, "sites": [["Na", "4e", 0.2111, 0.1964, 0.1224], ["Na", "4e", 0.2513, 0.5605, 0.07], ["Si", "4e", 0.1648, 0.0684, 0.8158], ["Si", "4e", 0.278, 0.6062, 0.7272], ["Si", "4e", 0.3794, 0.6832, 0.4759], ["O", "4e", 0.0141, 0.6018, 0.6337], ["O", "4e", 0.1024, 0.1053, 0.6433], ["O", "4e", 0.2165, 0.5833, 0.3475], ["O", "4e", 0.3275, 0.7045, 0.6172], ["O", "4e", 0.3505, 0.6823, 0.8922], ["O", "4e", 0.3732, 0.1441, 0.9541], ["O", "4e", 0.3897, 0.0247, 0.2567]]}}, "values": {"formation_energy_eV_per_atom": -2.783, "energy_above_hull_meV_per_atom": 18, "cohesive_energy_eV_per_atom": 5.79, "band_gap_eV": 5.04, "gap_is_direct": false, "least_direct_gap_eV": 5.06, "density_g_per_cm3": 2.49, "volume_Å3_per_atom": 13.45, "magnetic_order": "none", "dimensions_of_bonding": 3, "is_polar": false, "nearest_neighbours_Å": {"Si–O": 1.56, "Na–O": 2.23}, "neighbours": {"Na1": "5 O (4 at 2.23 to 2.49 and 1 at 3.16 Å) and 1 Si at 3.14 Å [2 more O at 3.32 to 3.39 Å]", "Na2": "6 O at 2.29 to 2.81 Å", "Si1, Si2 and Si3": "4 O at 1.56 to 1.67 Å [SiO₄ tetrahedron, angles 100 to 116°]", "O1, O5 and O6": "2 Si at 1.61 to 1.65 Å (135 to 147° apart) and 1 Na at 2.42 to 2.54 Å", "O2": "1 Si at 1.57 Å and 3 Na (1 at 2.28, 1 at 2.36 and 1 at 2.37 Å)", "O3": "2 Si at 1.62 and 1.65 Å (142° apart) and 1 Na at 2.81 Å", "O4": "2 Si at 1.63 and 1.67 Å (133° apart) and 2 Na at 2.50 and 3.16 Å", "O7": "1 Si at 1.56 Å and 2 Na at 2.23 and 2.29 Å"}, "shortest_distances_of_other_pairs_Å": {"Si–Si": 3.02, "Na–Si": 3.07, "Na–Na": 3.41}, "lowest_mixture_of_other_formulas": [{"formula": "Na2Si2O5", "space_group": "P2_1/c", "share_of_atoms": 0.75, "formation_energy_eV_per_atom": -2.728, "structure_is_from": "the Materials Project"}, {"formula": "SiO2", "space_group": "P3_221", "share_of_atoms": 0.25, "formation_energy_eV_per_atom": -3.021, "structure_is_from": "the Materials Project"}], "energy_above_that_mixture_meV_per_atom": 18}, "notes_on_the_results": {"notes": ["Through its 5 O, Na1 shares edges with 1 Na and 1 Si, and corners with 2 Na (Na–O–Na 111 to 115°) and 6 Si. Through its 6 O, Na2 shares edges with 2 Na and 2 Si, and corners with 2 Na (Na–O–Na 111 to 115°) and 5 Si. Through its 4 O, Si1 shares edges with 2 Na, and corners with 2 Na and 3 Si (Si–O–Si 135 to 147°). Through its 4 O, Si2 shares corners with 6 Na and 3 Si (Si–O–Si 133 to 145°). Through its 4 O, Si3 shares an edge with 1 Na, and corners with 3 Na and 4 Si (Si–O–Si 133 to 147°).", "Learned potentials relaxed some other structures of this formula and put them higher, and DFT didn't calculate them, so one may still be lower. The nearest is in space group C2/c, and is estimated to lie about 40 meV per atom higher.", "The relaxed crystal is itself among the listed phases, one from the Materials Project, and the Materials Project or the COD lists a sample in its space group.", "No moments survive from a start with parallel spins.", "The band gap is indirect, from the zone-boundary point k = (0.5, 0.5, 0) to Γ. The least direct gap lies at Γ. Here k is in the reciprocal axes of the conventional cell."]}, "run_times": {"relaxation_and_ground_state": ["The learned potential PET-MAD, first guess at the structure, which DFT may not use (48 atoms): 13 s on 4 vCPUs (AMD EPYC).", "r²SCAN single point, 2 runs (48 atoms): 15 s (60 k-points) and 20 s (20 k-points, spin-polarised) on 16 vCPUs (AMD EPYC).", "r²SCAN relaxation (48 atoms, 20 k-points, 5 steps): 16 s on 16 vCPUs (AMD EPYC).", "r²SCAN single point with band energies, 2 runs (48 atoms, 20 k-points): 17 s (bands at 25 k-points) and 26 s (bands at 69 k-points) on 16 vCPUs (AMD EPYC).", "Together these used 26 vCPU-minutes."]}}